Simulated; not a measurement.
{"formula": "Ir0.492Co0.508", "space_group": "Fm-3m", "property": "random alloy", "of": {"alloy": "Ir1-xCox", "x": 0.508}, "method": {"name": "r²SCAN on a special quasirandom cell of 63 atoms, at 0 K and without the entropy of mixing", "program": "The DFT code, and icet 4.0 for the arrangement", "known_error": "In our tests on six alloys of two metals, the mixing energy missed the measured or fitted one by 17 meV per atom on average, and by 48 in Cu–Au; but only one of those (Fe–V) had Cr, Fe or Co, and in other tests the formation energies of several compounds of these metals were 100 to 200 meV per atom off."}, "notes": ["The cell's spins were started in the ferromagnetic order that was found for Co. No other start was tried, so a lower state may exist, and a real alloy's spins may be disordered. The mixing energy is taken from each end member's own lowest state, which for Ir has no moments.", "In our tests on metals, r²SCAN made strong magnets' moments 14% too large on average, and gave moments to many that have no magnetic order, which can also shift a mixing energy.", "Spin–orbit coupling is left out, though it is strong on Ir, and can change or remove the moments, and with them the order and any gap.", "The distances are means over each shared site's 12 nearest atoms.", "The formation energy is relative to ferromagnetic fcc Co (lower in r²SCAN than its usual form) and fcc Ir.", "Our list of phases has no other structure of this formula, so none was compared.", "r²SCAN puts the magnetic metals Cr, Fe and Co too low in energy beside many of their compounds, so one that has been made can seem unstable, most of all where that element is among its competing phases. In our tests, the formation energies of CoSb, Co₂P, Zr₂Co, HfCo₂, FeGe, FeSi and Cr₃Si lay about 0.1 to 0.2 eV per atom above measured ones, but those of Pt's alloys with Cr or Fe (CrPt₃, FePt, FePt₃ and Fe₃Pt) lay about as far below."], "values": {"mixing_energy_meV_per_atom": 64.4, "interaction_parameter_eV_per_shared_site": 0.257, "formation_energy_eV_per_atom": 0.064, "net_spin_moment_μB_per_atom": 1.12, "mean_sizes_of_spin_moments_in_atomic_spheres_μB": {"Co": 2.02, "Ir": 0.32}, "density_g_per_cm3": 16.25, "volume_Å3_per_atom": 12.73, "volume_above_vegards_law_percent": 2.5, "mean_nearest_neighbour_distances_Å": {"Ir–Ir": 2.65, "Ir–Co": 2.63, "Co–Co": 2.58}}, "structure": {"cell": {"a": 3.706}, "sites": [[{"Ir": 0.492, "Co": 0.508}, "4a", 0, 0, 0]], "relaxed_in": "r²SCAN", "starting_structure": "one between the relaxed Ir and Co, both begun in the structure of Ir, which is a measured one from the Crystallography Open Database"}, "ground_state": {"method": "r²SCAN", "program": "dft", "energy_above_hull_meV_per_atom": 64}, "notes_on_the_results": {"notes": ["The mixing energy takes the end members on the cell's own k-points, and would be 64.2 meV per atom with them on their usual meshes. In our tests on small cells of metals, the k-points left errors of up to 4 meV per atom in the mixing energy.", "The structure is the supercell's average, in Ir's symmetry, and the atoms lie up to 0.12 Å from its sites. A learned potential took the relaxation's first steps, and DFT finished it."]}, "run_times": {"this_property": ["r²SCAN single point, 18 runs: from 1 s (1 atom, 16×16×16 k-mesh, light settings) to 89 s (1 atom, 9,072 k-points, spin-polarised) on 4 vCPUs (AMD EPYC), summing to 3.1 min.", "r²SCAN single point (63 atoms, 144 k-points, spin-polarised): 3.5 h on 32 vCPUs (Intel Xeon).", "r²SCAN relaxation, 7 runs: from 4 s (1 atom, 18×18×18 k-mesh, 5 steps) to 36 s (2 atoms, 4,000 k-points, spin-polarised, 8 steps) on 4 vCPUs (AMD EPYC), summing to 2.1 min.", "r²SCAN relaxation, 3 runs (spin-polarised): from 19 s (2 atoms, 10,976 k-points, 5 steps) to 6.2 h (63 atoms, 4×4×4 k-mesh, 6 steps) on 16 vCPUs, summing to 6.3 h.", "r²SCAN single point with band energies, 2 runs (1 atom): 2 s (14×14×14 k-mesh, bands at 413 k-points) and 24 s (27×27×27 k-mesh, bands at 515 k-points, spin-polarised) on 4 vCPUs.", "r²SCAN single point with density of states (1 atom, 21×21×21 k-mesh): 2 s on 4 vCPUs (AMD EPYC).", "r²SCAN+SOC single point with density of states (1 atom, 21×21×21 k-mesh): 8 s on 4 vCPUs (AMD EPYC).", "The learned potential PET-OMat, first guess at the structure, which DFT may not use (1 atom): 10 s on 4 vCPUs (Intel Xeon).", "The learned potential PET-OMat, relaxations of the shaken end members, with the choice of their supercell (63 atoms): 35 s on 4 vCPUs (AMD EPYC).", "icet and the learned potential PET-OMat, search for a special quasirandom structure, and its relaxation to start DFT from (63 atoms): 28 s on 4 vCPUs (AMD EPYC).", "Together these used 213 vCPU-hours.", "Of these, the runs added for a random alloy's supercell used 213 vCPU-hours.", "Its runs, timed or not, include those on its pure end members."]}}